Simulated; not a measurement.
{"formula": "AgInTe2", "space_group": "I-42d", "property": "the electronic and static permittivities, Born charges and optical vibrations at Γ", "method": {"name": "the dielectric response, starting from the crystal as relaxed in r²SCAN+D3", "program": "our DFT code", "as_run": ["Our DFT code calculated the response to a field and the vibrations at Γ by perturbation theory in r²SCAN+D3, for the relaxed crystal. The k-mesh may be coarse for the vibrations. It wasn't refined further, since a small error in their forces would change the static permittivity by under 4%."], "in_general": "Perturbation theory gives the electronic permittivity and, except in most magnets, the Born charges. Where it can't take the ground state's functional, another stands in. Harmonic vibrations give the ions' part. Against measurements, r²SCAN's electronic permittivity was typically 5% off (HSE06's 2%), at worst 31% high or 66% low, and the top frequency 3%. Across 120 crystals, r²SCAN's static permittivity was typically 4% off below 20, and 21% above. Our DFT code gives the electrons' response and force constants. A repeat uses VASP. Our own scripts take slopes where runs give only forces or Berry phases, impose symmetry and sum rules, find the modes, and apply Gonze and Lee's formulas.", "caveats": ["In our tests r²SCAN's ε∞ was 7% above measurement in GaAs, but 29% in Cu₂O, whose band edge has d states."]}, "caution": "Some of these results are doubtful; see the notes after them.", "values": {"electronic_permittivity": null, "static_permittivity": null, "refractive_index": null, "birefringence": null, "lowest_optical_vibration_at_Γ_in_cm⁻¹": null, "highest_vibration_at_Γ_without_the_longitudinal_shift_in_cm⁻¹": null, "highest_vibration_at_Γ_with_the_longitudinal_shift_in_cm⁻¹": null}, "structure": {"cell": {"a": 6.484, "c": 12.741}, "sites": [["Ag", "4a", 0, 0, 0], ["In", "4b", 0, 0, 0.5], ["Te", "8d", 0.2464, 0.25, 0.125]], "relaxed_in": "r²SCAN+D3", "starting_structure": "a measured one from the Crystallography Open Database"}, "notes_on_the_results": {"notes": ["Our DFT code calculated the response to a field and the vibrations at Γ by perturbation theory in r²SCAN+D3, for the relaxed crystal. The k-mesh may be coarse for the vibrations. It wasn't refined further, since a small error in their forces would change the static permittivity by under 4%.", "This tool's values are printed only as calculated, and are too unsure to count as results. The response to a field didn't converge with the k-points. Our DFT code puts the error of ε∞ at 2.4.", "Electronic permittivity ε∞, with the ions held: 9.66 in the plane of a and b and 9.96 along c, with a mean of 9.76. Well below the gap and above the vibrations, the mean gives a refractive index of 3.125, and the birefringence is 0.048, with the higher index for a field along c. In r²SCAN+D3, whose gaps are usually too narrow, the least direct gap is only 0.59 eV, so the index and the figures that follow from it may be too large. In our tests r²SCAN's ε∞ was 7% above measurement in GaAs, but 29% in Cu₂O, whose band edge has d states.", "Born charges in e, as means over directions: Ag +1.16, In +2.78, Te −1.97 (principal values −2.72, −1.72 and −1.48).", "Static permittivity, with the ions free and the cell held: 11.8 in the plane of a and b and 12.7 along c, with a mean of 12.1. Of the 2.37 that the ions add to the mean, 0.97 comes from the vibration at 165 cm⁻¹ (kinetic energy 57% In and 42% Te), 0.43 from that at 130 cm⁻¹ (55% Te and 39% Ag) and 0.43 from that at 167 cm⁻¹ (58% Te and 41% In). The lowest vibration that adds 0.1 or more is at 105 cm⁻¹ (70% Ag, 17% In and 13% Te), and adds 0.12. The polar vibrations' mean frequency, weighted by what each adds and taken over inverse squares, is 147 cm⁻¹. That leaves out those under 105 cm⁻¹, which together add only 0.06.", "Optical vibrations at Γ, without the longitudinal shift, in cm⁻¹: 27* (×2), 43*, 51, 52* (×2), 105* (×2), 117, 120, 124, 130*, 134* (×2), 136, 165* (×2), 167*, 168* (×2), 169. Those marked * are infrared-active. The lowest one's kinetic energy is 52% Ag and 39% Te, and the highest one's 52% In and 48% Te. With the field that a long polar wave brings, the highest frequency in any direction is 179 cm⁻¹, and that vibration's kinetic energy is 53% Te and 47% In."], "on_the_method": {"caveats": ["This tool's values are printed only as calculated, and are too unsure to count as results.", "In r²SCAN+D3, whose gaps are usually too narrow, the least direct gap is only 0.59 eV, so the index and the figures that follow from it may be too large."]}}, "run_times": {"this_calculation": ["Our DFT code, r²SCAN+D3 DFPT Γ-point phonons, permittivity and Born charges with their ground state (8 atoms, 147 k-points, 320-point k-mesh for the field's response in a reduced basis): 6.0 min on 16 vCPUs (AMD EPYC).", "Our DFT code, r²SCAN+D3 DFPT permittivity and Born charges with their ground state (8 atoms, 600 k-points, 1,920-point k-mesh for the field's response in a reduced basis): 11 min on 16 vCPUs (AMD EPYC).", "Together these used 4.4 vCPU-hours."]}}